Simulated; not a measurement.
{"formula": "FeNi3Ge", "space_group": "C2/c", "property": "plasma frequency and Fermi velocity", "method": {"name": "r²SCAN", "program": "The DFT code and BoltzTraP2 26.3.1", "known_error": "In our tests on 28 metals, its plasma frequencies missed the measured ones by 13% in the median and were mostly too high, most of all in the magnets Fe and FeSn, at 1.7 and 2.6 times the measured."}, "notes": ["BoltzTraP2 interpolated the bands from 1492 irreducible k-points. The sums over the Fermi surface are at 300 K, without spin–orbit coupling. The plasma frequency is Drude's, unscreened. All electrons are taken to have one mean free path λ, which isn't calculated. Correlations that make electrons heavier are left out.", "These are the figures of the magnetic order that is given, and can change much with that order.", "The remaining notes are on the crystal's structure and ground state.", "r²SCAN puts the magnetic metals Cr, Fe and Co too low in energy beside many of their compounds, so one that has been made can seem unstable, most of all where that element is among its competing phases.", "r²SCAN can give a metal moments that are too large, or that the real one lacks, and can choose the wrong order."], "values": {"plasma_frequency_eV": 4.67, "rms_fermi_velocity_1e5_m_per_s": 4.48, "resistivity_times_mean_free_path_1e-16_ohm_m2": 12.9, "lowest_plasma_frequency_eV": 3.76, "highest_plasma_frequency_eV": 5.4, "resistivity_times_mean_free_path_along_best_axis_1e-16_ohm_m2": 10.2, "resistivity_times_mean_free_path_along_worst_axis_1e-16_ohm_m2": 20.8, "spin_polarisation_of_current_percent": 82}, "structure": {"cell": {"a": 4.251, "b": 12.976, "c": 4.246, "beta": 103.82}, "sites": [["Fe", "4e", 0, 0.1446, 0.25], ["Ni", "4e", 0, 0.5535, 0.25], ["Ni", "4e", 0, 0.7502, 0.25], ["Ni", "4e", 0, 0.9484, 0.25], ["Ge", "4e", 0, 0.3572, 0.25]], "relaxed_in": "r²SCAN", "starting_structure": "a calculated one from the Alexandria database"}, "ground_state": {"method": "r²SCAN", "program": "dft", "energy_above_hull_meV_per_atom": 41, "magnetic_order": "ferromagnetic"}, "notes_on_the_results": {"notes": ["The plasma frequency is 5.40 eV at 18° from [10−1], 4.70 at 18° from [101] and 3.76 along b, with a root mean square of 4.67.", "The resistivity times λ is 10.2 × 10⁻¹⁶ Ω m² at 11° from c, 11.6 at 11° from the normal to the bc plane and 20.8 along b, with a harmonic mean of 12.9.", "The mean plasma frequency is 4.45 eV for the majority spin and 1.41 eV for the minority spin, which add in squares. In these sums the two spins have 0.18 and 0.30 states per eV and atom, with root-mean-square velocities of 6.99 and 1.71 × 10⁵ m/s. With one relaxation time, the current's spin polarisation is 82%, in favour of the majority spin."]}, "run_times": {"this_property": ["r²SCAN single point with band energies, 9 runs (10 atoms, 768 k-points, spin-polarised): from 33 s (bands at 373 k-points) to 50 s (bands at 273 k-points) on 16 vCPUs, summing to 5.8 min.", "BoltzTraP2, band interpolation and Boltzmann transport, 3 runs (10 atoms, 15 bands): from 22 s (204 irreducible k-points) to 35 s (1,492 irreducible k-points) on 4 vCPUs (AMD EPYC), summing to 80 s.", "Together these used 98 vCPU-minutes."]}}